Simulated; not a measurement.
{"formula": "LaYInSn", "space_group": "Amm2", "property": "optical response and colour of a metal", "method": {"name": "r²SCAN", "program": "dft", "known_error": "In our tests on 21 metals, its reflectance near 633 nm missed the measured one by 4 percentage points in the median, but by 19 to 28 in copper, TiN and AuAl₂, and in an earlier test by 38 in VN."}, "notes": ["The spectrum is that of independent particles, without local fields or spin–orbit coupling. The free electrons' damping isn't calculated, but taken as 0.1 eV. The transitions between bands are smeared by 0.1 eV, and their lifetimes, which would smooth peaks and dips, are left out.", "A reflectance is a flat surface's at normal incidence, and the colour is that of its mirror reflection in daylight. They and ε are means over polarisations. The film is free-standing and has that mean ε, and the sunlight is AM1.5G. The sphere is far smaller than the wavelength, and a value for a range is a mean over photon energy.", "These are the figures of the magnetic order that is given, and can change much with that order. The plasma energy and colour can be far off if the moments are false. r²SCAN misplaces the f levels of La, so the transitions from or to them are unreliable.", "The lowest plasmon is taken as the first energy at which ε₁ rises through zero with an ε₂ under 2, or under 5 if that zero is sharp. The strongest peak of energy loss can lie far higher. Over 8 eV ε₁ often grazes zero, so the plasmon can be many eV wide, and another zero could have counted. Its energy hasn't been tested against measurement."], "caution": "The crystal's structure or ground state is in some doubt; see the notes after the results.", "values": {"unscreened_plasma_energy_of_free_electrons_eV": 2.77, "least_unscreened_plasma_energy_over_polarisations_eV": 1.91, "polarisation_of_plasmon_and_onset": "along a", "lowest_plasmon_eV": 12.35, "interband_onset_eV": null, "reflectance_percent": {"450 nm": 45, "550 nm": 48, "633 nm": 47, "650 nm": 47}, "permittivity_at_633_nm": {"ε1": 7.6, "ε2": 18}, "interband_ε2": {"0.5 eV": 24, "0.75 eV": 18, "1 eV": 15, "1.25 eV": 13, "1.5 eV": 14, "2 eV": 18, "3 eV": 12, "5 eV": 11}, "colour_CIELAB": {"L*": 74, "a*": -1, "b*": 3, "C*": 3}, "sunlight_absorbed_by_an_opaque_piece_percent": 54, "daylight_through_a_10_nm_film_percent": 27, "width_of_hyperbolic_range_eV": 0.0, "absorption_of_a_small_sphere_in_water_um2_per_um3": {"400 to 700 nm": 15, "700 to 1350 nm": 5.4}, "mean_interband_ε2_from_800_to_2500_nm": 16}, "structure": {"cell": {"a": 4.411, "b": 4.682, "c": 11.765}, "sites": [["La", "2a", 0, 0, 0], ["Y", "2b", 0.5, 0, 0.275], ["In", "2b", 0.5, 0, 0.5576], ["Sn", "2a", 0, 0, 0.7234]], "relaxed_in": "r²SCAN", "starting_structure": "a calculated one from the Alexandria database"}, "ground_state": {"method": "r²SCAN", "program": "dft", "energy_above_hull_meV_per_atom": 64, "magnetic_order": "ferromagnetic", "kind_of_order_is_decided_in_this_method": false}, "notes_on_the_results": {"notes": ["The free electrons' plasma energy is 2.77 eV (3.8 along a, 1.9 along b and 2.2 along c). The plasmon is given for light polarised along a, where the crystal conducts best. That polarisation's ε₁ first rises through zero at 0.84 eV, but with an ε₂ of 13 that is too damped to count as a plasmon. The lowest zero that is sharp, or has little loss, is the plasmon at 12.35 eV.", "Up to 8 eV, the mean ε₂ of the transitions between bands has a local peak of 18 at 2.0 eV. For light polarised along a, the ε₂ of the transitions between bands is already over 1 at 0.3 eV, the lowest energy that is looked at, so no onset is given. A clear window, in which it stays under 1 just above the plasmon, is looked for only where the plasmon lies under 5 eV.", "At 633 nm, depending on the polarisation, it reflects 47% along a, 43% along b and 51% along c, a contrast of 9 points by the unrounded values.", "The absorption of a small sphere of it in water has no strong, clear peak between 0.5 and 5 eV, but rises to 47 μm² per μm³ by 5 eV. The sphere's plasmon needs ε₁ near −3.5 and a small ε₂.", "From 4.17 eV to 4.94 eV, ε₁ is negative for one polarisation and positive for another, and that is the widest of several such stretches. But to count as hyperbolic it has to be larger in size than ε₂ in both, and no such range is 0.05 eV wide. Within that stretch it comes nearest at 4.53 eV, where ε is −2.1 + 9.5i along a, 2.1 + 9.4i along b and −0.20 + 9.5i along c.", "The remaining notes are on the crystal's structure and ground state.", "The magnetic order is undecided, since a rougher run with opposed spins, which are slight within the atomic spheres, ended near or below parallel spins and wasn't followed up. DFT often gives a metal weak moments that the real one lacks, so this one's may not be real."]}, "run_times": {"this_property": ["r²SCAN single point with independent-particle optics (4 atoms, 1,760 k-points, 880-point k-mesh for the optics, 77 bands, k·p interpolation between the k-points, spin-polarised): 67 s on 16 vCPUs (AMD EPYC)."]}}